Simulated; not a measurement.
{"subject": "A step of wet etching: the Si–Si bond of SiF₃–Si(SiH₃)₃, attacked in water by HO₂⁻, as an oxidant, with 3 further water molecules", "context": "The cluster is a free molecule that stands for one site of silicon, with no lattice to hold it. The etchant is met in the SC-1 clean. Clusters and etchants are crossed systematically, so this needn't be a workable etch, and one step's rate isn't a film's etch rate.", "cluster_smiles": "F[Si:1](F)(F)[Si:2]([SiH3])([SiH3])[SiH3]", "etchant_smiles": "[O-:3][OH:4]", "numbered_atoms": "1 is the centre, 2 leaves it, and 3 or an atom like it attacks, and parts from 4. Protons on N, O, S and halogens are free to move, so the names are of the starting forms.", "total_charge": -1, "method": {"search": "A learned potential (OrbMol-v2), with a correction for the solvent that we fitted to DFT, searched at random for the complexes, intermediates and saddles, with protons passing directly or by way of the other molecules. It kept only paths on which the named etchant breaks the named bond, though a water may bind the centre too, and which leave the cluster's other bonds whole. So an attack by another of the molecules, on another bond or on a capping group may be faster. Most of that search ran on a quicker network that we taught to copy the potential, which then refined the lowest. All structures are closed shells, so no path by way of radicals, or of the solid's own electrons and holes, was searched.", "structures_and_vibrations": "B3LYP-D4 in PySCF, in a C-PCM continuum of water with SMD's radii (but at least 2 Å for metals), then converged the lowest candidates, followed each saddle downhill to both its ends by relaxations in short steps, and gave the vibrations, by differences of its forces. Its basis is def2-SVP on H to F, and def2-TZVP on heavier atoms without the main groups' f functions, with diffuse functions on N, chalcogens and halogens. Every structure, vibration and energy here is from DFT or beyond. ", "energies": "Final energies are single points by PySCF, in the def2-TZVPD basis with density fitting, in SMD's continuum of water at 25 °C, with SMD18's radii for Br and I and at least 2 Å for each metal. Elements past Kr have def2's scalar-relativistic core potentials, and there is no other relativity, no spin–orbit coupling and no counterpoise correction. The second continuum is C-PCM, with 1.2 times the van der Waals radii (1.32 Å for H, and at least 2.4 Å for metals) and no surface tensions. The values in a vacuum are on the same structures. There most ions with two or more negative charges don't bind their last electrons, which only the basis holds in. CCSD(T) is a composite estimate of its basis limit in a vacuum, with ωB97M-V's solvation energy added: Hartree–Fock in quadruple zeta, MP2's correlation extrapolated from triple and quadruple zeta (both by PySCF), and Psi4's DLPNO-CCSD(T) less its local MP2 in triple zeta, with its normal cut-offs, but for a tight one on pairs and looser ones on triples. The bases are jun-cc-pV(n+d)Z for H, B to F and Al to Cl, cc-pwCVnZ for the d block, and aug-cc-pwCVnZ less its highest diffuse shell for the heavier p block, with core potentials from Cu on. The d block's outer cores and the heavier p block's d shells are correlated, and other cores are frozen. On 14 small reactions of ours, the local approximation was 0.014 eV (0.6% of their mean size) from canonical CCSD(T) on average, and at most 0.04 eV (3%), and bound every complex a little too weakly.", "charges_and_bond_orders": "Charges, Wiberg's bond orders (both in intrinsic atomic orbitals) and frontier levels are ωB97M-V's in SMD. Atoms are numbered by their lines in that point's own structure, and angles are in degrees.", "free_energies": "A free energy adds to each method's energy the zero-point and thermal terms of a rigid rotor and harmonic oscillator, with Grimme's free-rotor entropy for soft modes, at 1 mol/L. Each state is the lowest arrangement that was found for it, with no symmetry number or entropy of conformers, so values are for one bond. Changes of conformer and of hydrogen bonds, the moves of protons away from an intermediate's centre or within the reactants' and products' complexes, and a metal's uptake of water are all taken to be fast.", "barriers_and_rates": "The barrier is the largest rise in free energy along the path, from the separate reactants, their complex, or any intermediate that is reached before that rise's top. B3LYP-D4, with estimated thermal terms, judges which minima off the path are so reached. But where such a minimum seemed deep enough to raise the barrier, and its way in lay within about 30 kJ/mol of that top, ωB97M-V at 25 °C settles it for all methods. Every method's barrier is along the path that is lowest by ωB97M-V, which needn't be its own lowest. Rates are Eyring's, with no tunnelling or recrossing. The continuum is that of pure water at 25 °C at every temperature, which is a rough stand-in for a hot or concentrated bath, and its own entropy is counted in the energy. Bringing molecules together costs a gas's entropy here, so a barrier from the separate reactants probably grows too fast with temperature, by roughly 15 kJ/mol in 100 K, and these rates give no reliable activation energy."}, "known_errors": "These calculations missed their check against measurements, in every method. On 31 measured rates of molecules in water, ωB97M-V's barriers are 13 kJ/mol (17%) off on average, which is over a hundredfold in rate. It orders 49 of 53 clearly different pairs of molecules' rates rightly, but its differences are about as far off as the measured ones are large. Against 19 etch rates of Si, Ge and their compounds, each taken as one site's barrier, it's 27 kJ/mol (30%) off, and orders only 16 of 21 clear pairs rightly, so it doesn't predict selectivities. Its 22 activation energies are 30 kJ/mol (51%) too low on average. No molecule tested an oxidation, fluoride's attack on Si, or any bond of Si or Ge but Si–O, and nothing tested HfO₂, ZrO₂, a low-k film or any III–V compound but AlN. For Si–Si and Si–H bonds, ωB97M-V's barriers are 4 kJ/mol (5%) off on average against five etch rates of silicon, in baths with no oxidant. In our oxidations by peroxides, ωB97M-V is on average 14 kJ/mol (about 12% of the barrier) above CCSD(T) at 100 highest saddles whose O–O is over 1.7 Å, by up to 49, but on average level with it at 292 shorter ones. So a barrier with a long O–O is probably too high, and its choice between two mechanisms with unlike O–O lengths is unreliable. The products' complex is the lowest oxidised form that was found, which may lie further steps beyond the last saddle. In our own tests, three new searches in place of the one, with an earlier and less thorough way of following them up, moved 102 barriers by 4 kJ/mol (6%) on average, 13 of them by over 10, and by at most 26. Converging and vibrating the structures again in a triple-zeta basis on every atom moved 21 smaller cases' barriers by 1.2 kJ/mol (1.4%) on average, and by at most 4. The forces leave out the grid's response. Adding it, on a finer grid, moved 34 structures' free energies by 0.3 kJ/mol on average (0.4% of a typical barrier), and by at most 3.", "separate_reactants": {"about": "The zero of every level is the cluster alone at 1 mol/L, and the etchant together with its waters at 1 mol/L, each in the continuum. The etchant's waters are arranged as in a further search, for forms with fewer hydrogen bonds, whose softer vibrations lower the free energy. ", "cluster": {"centre": "Si2", "centre's_charge": 1.72, "centre's_neighbours": [{"atoms": "Si2–Si5", "group": "Si(Si)(Si)(Si), which leaves", "length_ang": 2.315, "bond_order": 0.93, "charge": -0.29}, {"atoms": "Si2–F1", "group": "F", "length_ang": 1.605, "bond_order": 0.65, "charge": -0.57, "hydrogen_bonds_accepted": 0, "angle_from_the_leaving_atom": 114}, {"atoms": "Si2–F3", "group": "F", "length_ang": 1.605, "bond_order": 0.65, "charge": -0.57, "hydrogen_bonds_accepted": 0, "angle_from_the_leaving_atom": 114}, {"atoms": "Si2–F4", "group": "F", "length_ang": 1.605, "bond_order": 0.65, "charge": -0.57, "hydrogen_bonds_accepted": 0, "angle_from_the_leaving_atom": 114}], "highest_filled_eV": -10.088, "lowest_empty_eV": 0.757}, "etchant_with_its_waters": {"molecules": "HO₂⁻ + 3 H₂O", "highest_filled_eV": -8.871, "imaginary_modes_counted_as_real_per_cm": ["54i"]}}, "mechanism": "oxidation in several steps", "lowest_path_found": [{"point": "the reactants' complex", "molecules": "Si₅H₉F₃ + HO₂⁻ + 3 H₂O", "free_energy_at_25_C_kJ_per_mol": {"ωB97M-V": 30.2, "PBE0-D3(BJ)": 37.6, "r²SCAN-D4": 31.8, "LC-ωPBE-D3(BJ)": 37.0, "ωB97M-V in C-PCM": 35.5}, "energy_without_thermal_terms_by_ωB97M-V_kJ_per_mol": -37.2, "centre": "Si2", "centre's_charge": 1.68, "centre's_neighbours": [{"atoms": "Si2–Si5", "group": "Si(Si)(Si)(Si), which leaves", "length_ang": 2.325, "bond_order": 0.91, "charge": -0.26}, {"atoms": "Si2–F1", "group": "F", "length_ang": 1.629, "bond_order": 0.6, "charge": -0.59, "hydrogen_bonds_accepted": 0, "angle_from_the_leaving_atom": 105}, {"atoms": "Si2–F3", "group": "F", "length_ang": 1.605, "bond_order": 0.65, "charge": -0.57, "hydrogen_bonds_accepted": 0, "angle_from_the_leaving_atom": 120}, {"atoms": "Si2–F4", "group": "F", "length_ang": 1.613, "bond_order": 0.63, "charge": -0.57, "hydrogen_bonds_accepted": 0, "angle_from_the_leaving_atom": 119}]}, {"point": "held point 1", "what": "No lower saddle was found for this part, in which Si2–O9 forms. In its place this is the structure relaxed with Si2–O9 held apart, from which DFT falls to the bonded side when it's let go.", "force_left_on_that_bond_eV_per_ang": 0.15, "free_energy_at_25_C_kJ_per_mol": {"ωB97M-V": 33.1, "PBE0-D3(BJ)": 38.8, "r²SCAN-D4": 31.5, "LC-ωPBE-D3(BJ)": 40.0, "ωB97M-V in C-PCM": 34.3}, "energy_without_thermal_terms_by_ωB97M-V_kJ_per_mol": -39.8, "centre": "Si2", "centre's_charge": 1.71, "centre's_neighbours": [{"atoms": "Si2–Si5", "group": "Si(Si)(Si)(Si), which leaves", "length_ang": 2.316, "bond_order": 0.93, "charge": -0.26}, {"atoms": "Si2–F1", "group": "F", "length_ang": 1.605, "bond_order": 0.65, "charge": -0.57, "hydrogen_bonds_accepted": 0, "angle_from_the_leaving_atom": 117}, {"atoms": "Si2–F3", "group": "F", "length_ang": 1.608, "bond_order": 0.64, "charge": -0.57, "hydrogen_bonds_accepted": 0, "angle_from_the_leaving_atom": 115}, {"atoms": "Si2–F4", "group": "F", "length_ang": 1.611, "bond_order": 0.64, "charge": -0.58, "hydrogen_bonds_accepted": 0, "angle_from_the_leaving_atom": 112}, {"atoms": "Si2–O9", "group": "O(O)", "length_ang": 3.365, "bond_order": 0, "charge": -0.56, "hydrogen_bonds_accepted": 2, "angle_from_the_leaving_atom": 64}]}, {"point": "intermediate 1", "what": "an adduct", "molecules": "Si₅H₁₀O₂F₃⁻ + 3 H₂O", "free_energy_at_25_C_kJ_per_mol": {"ωB97M-V": -47.4, "PBE0-D3(BJ)": -41.4, "r²SCAN-D4": -50.9, "LC-ωPBE-D3(BJ)": -39.4, "ωB97M-V in C-PCM": -52.3}, "energy_without_thermal_terms_by_ωB97M-V_kJ_per_mol": -128.3, "centre": "Si2", "centre's_charge": 1.7, "centre's_neighbours": [{"atoms": "Si2–Si5", "group": "Si(Si)(Si)(Si), which leaves", "length_ang": 2.367, "bond_order": 0.81, "charge": -0.28}, {"atoms": "Si2–F1", "group": "F", "length_ang": 1.648, "bond_order": 0.59, "charge": -0.6, "hydrogen_bonds_accepted": 0, "angle_from_the_leaving_atom": 128}, {"atoms": "Si2–F3", "group": "F", "length_ang": 1.708, "bond_order": 0.5, "charge": -0.64, "hydrogen_bonds_accepted": 0, "angle_from_the_leaving_atom": 89}, {"atoms": "Si2–F4", "group": "F", "length_ang": 1.643, "bond_order": 0.59, "charge": -0.6, "hydrogen_bonds_accepted": 0, "angle_from_the_leaving_atom": 123}, {"atoms": "Si2–O10", "group": "O(O)", "length_ang": 1.767, "bond_order": 0.55, "charge": -0.56, "hydrogen_bonds_accepted": 1, "angle_from_the_leaving_atom": 85}]}, {"point": "saddle 1", "what": "Between the two ends of its descents, Si2–O11 forms, Si5–O9 forms, Si2–Si5 breaks, O9–O10 breaks, H25 moves from O11 to O13 and H28 moves from O13 to O10.", "unstable_mode_per_cm": "422i", "that_mode_mostly_changes": ["O9–O10", "Si5–O9"], "free_energy_at_25_C_kJ_per_mol": {"ωB97M-V": -11.7, "PBE0-D3(BJ)": -21.0, "r²SCAN-D4": -55.8, "LC-ωPBE-D3(BJ)": 13.7, "ωB97M-V in C-PCM": -14.9}, "energy_without_thermal_terms_by_ωB97M-V_kJ_per_mol": -83.0, "centre": "Si2", "centre's_charge": 1.79, "centre's_neighbours": [{"atoms": "Si2–Si5", "group": "Si(Si)(Si)(Si), which leaves", "length_ang": 2.468, "bond_order": 0.6, "charge": -0.22}, {"atoms": "Si2–F1", "group": "F", "length_ang": 1.633, "bond_order": 0.59, "charge": -0.59, "hydrogen_bonds_accepted": 0, "angle_from_the_leaving_atom": 96}, {"atoms": "Si2–F3", "group": "F", "length_ang": 1.636, "bond_order": 0.58, "charge": -0.59, "hydrogen_bonds_accepted": 0, "angle_from_the_leaving_atom": 94}, {"atoms": "Si2–F4", "group": "F", "length_ang": 1.673, "bond_order": 0.54, "charge": -0.59, "hydrogen_bonds_accepted": 1, "angle_from_the_leaving_atom": 167}, {"atoms": "Si2–O9", "group": "O(O)", "length_ang": 1.67, "bond_order": 0.73, "charge": -0.59, "hydrogen_bonds_accepted": 0, "angle_from_the_leaving_atom": 72}], "other_changing_bonds": [{"atoms": "Si5–O9", "length_ang": 2.517, "bond_order": 0.17}, {"atoms": "O9–O10", "length_ang": 1.664, "bond_order": 0.75}]}, {"point": "the products' complex", "molecules": "Si₅H₁₀O₂F₃⁻ + 3 H₂O", "free_energy_at_25_C_kJ_per_mol": {"ωB97M-V": -565.3, "PBE0-D3(BJ)": -534.3, "r²SCAN-D4": -551.4, "LC-ωPBE-D3(BJ)": -553.0, "ωB97M-V in C-PCM": -568.6}, "energy_without_thermal_terms_by_ωB97M-V_kJ_per_mol": -649.4, "centre": "Si2", "centre's_charge": 1.99, "centre's_neighbours": [{"atoms": "Si2–Si5", "group": "Si(O)(Si)(Si)(Si), which leaves", "length_ang": 3.073, "bond_order": 0, "charge": 0.52}, {"atoms": "Si2–F1", "group": "F", "length_ang": 1.641, "bond_order": 0.59, "charge": -0.6, "hydrogen_bonds_accepted": 0}, {"atoms": "Si2–F3", "group": "F", "length_ang": 1.718, "bond_order": 0.49, "charge": -0.64, "hydrogen_bonds_accepted": 0}, {"atoms": "Si2–F4", "group": "F", "length_ang": 1.708, "bond_order": 0.49, "charge": -0.62, "hydrogen_bonds_accepted": 1}, {"atoms": "Si2–O9", "group": "O(Si)", "length_ang": 1.653, "bond_order": 0.69, "charge": -1.0, "hydrogen_bonds_accepted": 0}, {"atoms": "Si2–O11", "group": "OH", "length_ang": 1.676, "bond_order": 0.68, "charge": -0.89, "hydrogen_bonds_accepted": 1}]}], "barrier": {"at_25_C_kJ_per_mol": {"ωB97M-V": 35.7, "PBE0-D3(BJ)": 38.8, "r²SCAN-D4": 31.8, "LC-ωPBE-D3(BJ)": 53.1, "ωB97M-V in C-PCM": 37.4}, "range_over_the_methods_kJ_per_mol": 21.3, "that_range_as_percent_of_ωB97M-V's_barrier": 60, "by_ωB97M-V_it_runs": "from intermediate 1 to saddle 1", "its_parts_by_ωB97M-V_kJ_per_mol": {"energy_in_a_vacuum": 8.8, "the_continuum": 36.6, "zero_point_energy": -7.3, "thermal_enthalpy": 1.1, "minus_T_times_entropy": -3.4}, "the_same_rise_by_the_structures'_B3LYP-D4_kJ_per_mol": 20.5}, "rates": [{"celsius": 25, "barrier_by_ωB97M-V_kJ_per_mol": 35.7, "log10_of_the_rate_per_second_with_1_mol_per_L_of_etchant": {"ωB97M-V": 6.5, "PBE0-D3(BJ)": 6.0, "r²SCAN-D4": 7.2, "LC-ωPBE-D3(BJ)": 3.5, "ωB97M-V in C-PCM": 6.2}}, {"celsius": 80, "barrier_by_ωB97M-V_kJ_per_mol": 44.6, "log10_of_the_rate_per_second_with_1_mol_per_L_of_etchant": {"ωB97M-V": 6.3, "PBE0-D3(BJ)": 5.4, "r²SCAN-D4": 6.5, "LC-ωPBE-D3(BJ)": 5.1, "ωB97M-V in C-PCM": 6.1}}], "other_minima": [{"point": "intermediate 2", "what": "an adduct", "molecules": "Si₅H₁₂O₃F₃⁻ + 2 H₂O", "free_energy_at_25_C_kJ_per_mol": {"ωB97M-V": -30.6, "PBE0-D3(BJ)": -18.3, "r²SCAN-D4": -33.5, "LC-ωPBE-D3(BJ)": -19.6, "ωB97M-V in C-PCM": -36.1}, "energy_without_thermal_terms_by_ωB97M-V_kJ_per_mol": -118.6, "centre": "Si2", "centre's_charge": 1.68, "centre's_neighbours": [{"atoms": "Si2–Si5", "group": "Si(Si)(Si)(Si), which leaves", "length_ang": 2.404, "bond_order": 0.75, "charge": -0.26}, {"atoms": "Si2–F1", "group": "F", "length_ang": 1.691, "bond_order": 0.52, "charge": -0.64, "hydrogen_bonds_accepted": 0, "angle_from_the_leaving_atom": 94}, {"atoms": "Si2–F3", "group": "F", "length_ang": 1.696, "bond_order": 0.5, "charge": -0.64, "hydrogen_bonds_accepted": 0, "angle_from_the_leaving_atom": 93}, {"atoms": "Si2–F4", "group": "F", "length_ang": 1.704, "bond_order": 0.5, "charge": -0.61, "hydrogen_bonds_accepted": 1, "angle_from_the_leaving_atom": 173}, {"atoms": "Si2–O9", "group": "O(O)", "length_ang": 1.787, "bond_order": 0.54, "charge": -0.54, "hydrogen_bonds_accepted": 1, "angle_from_the_leaving_atom": 85}, {"atoms": "Si2–O11", "group": "OH₂", "length_ang": 2.021, "bond_order": 0.32, "charge": -0.7, "hydrogen_bonds_accepted": 0, "angle_from_the_leaving_atom": 89}]}], "ways_into_side_wells": [{"from": "intermediate 1", "to": "intermediate 2", "point": "saddle 2", "what": "Between the two ends of its descents, Si2–O13 forms.", "unstable_mode_per_cm": "67i", "that_mode_mostly_changes": ["Si2–O13"], "free_energy_at_25_C_kJ_per_mol": {"ωB97M-V": -28.0, "PBE0-D3(BJ)": -15.6, "r²SCAN-D4": -29.6, "LC-ωPBE-D3(BJ)": -15.5, "ωB97M-V in C-PCM": -34.2}, "energy_without_thermal_terms_by_ωB97M-V_kJ_per_mol": -110.1, "centre": "Si2", "centre's_charge": 1.69, "centre's_neighbours": [{"atoms": "Si2–Si5", "group": "Si(Si)(Si)(Si), which leaves", "length_ang": 2.383, "bond_order": 0.79, "charge": -0.26}, {"atoms": "Si2–F1", "group": "F", "length_ang": 1.674, "bond_order": 0.55, "charge": -0.6, "hydrogen_bonds_accepted": 0, "angle_from_the_leaving_atom": 158}, {"atoms": "Si2–F3", "group": "F", "length_ang": 1.652, "bond_order": 0.57, "charge": -0.61, "hydrogen_bonds_accepted": 0, "angle_from_the_leaving_atom": 103}, {"atoms": "Si2–F4", "group": "F", "length_ang": 1.686, "bond_order": 0.52, "charge": -0.63, "hydrogen_bonds_accepted": 0, "angle_from_the_leaving_atom": 91}, {"atoms": "Si2–O9", "group": "O(O)", "length_ang": 1.768, "bond_order": 0.57, "charge": -0.54, "hydrogen_bonds_accepted": 1, "angle_from_the_leaving_atom": 85}, {"atoms": "Si2–O13", "group": "OH₂", "length_ang": 2.741, "bond_order": 0.09, "charge": -0.79, "hydrogen_bonds_accepted": 0, "angle_from_the_leaving_atom": 85}]}], "net_reaction": {"about": "That bond's reaction with the neutral reagent, between separate molecules in the continuum with no explicit water, each at 1 mol/L but for water, which is pure. The path's own products may differ from these, as by taking up water. Against eight measured equilibria, ωB97M-V's net reactions are 28 kJ/mol (109%) too favourable for the four in which HF replaces a borate's OH, and 6 (47%) off on average for the rest.", "smiles": "F[Si](F)(F)[Si]([SiH3])([SiH3])[SiH3] + OO >> F[Si](F)(F)O[Si]([SiH3])([SiH3])[SiH3] + O", "free_energy_at_25_C_kJ_per_mol": {"ωB97M-V": -496.9, "PBE0-D3(BJ)": -474.6, "r²SCAN-D4": -489.0, "LC-ωPBE-D3(BJ)": -487.5, "CCSD(T)": -510.1, "ωB97M-V in C-PCM": -499.6}, "energy_without_thermal_terms_by_ωB97M-V_kJ_per_mol": -511.3}, "other_saddles_or_held_points": {"about": "These are the structures' own B3LYP-D4 energies, with no thermal terms, above the reactants' complex. None is on the paths above.", "list": [{"between": ["the products' complex", "intermediate 2"], "is_a_saddle": true, "energy_kJ_per_mol": -51.6, "changing_bonds_ang": ["Si–Si 2.48", "Si–O 2.48", "O–O 1.67"]}, {"between": ["intermediate 2", "an adduct"], "is_a_saddle": true, "energy_kJ_per_mol": -33.1, "changing_bonds_ang": ["Si–O 1.84", "O–H 1.50", "O–H 1.17", "O–H 1.04", "O–H 1.25", "O–H 1.04", "O–H 1.49"]}, {"between": ["intermediate 1", "an adduct"], "is_a_saddle": true, "energy_kJ_per_mol": -3.4, "changing_bonds_ang": ["O–H 1.24", "O–H 1.17"]}, {"between": ["the reactants' complex", "an adduct"], "is_a_saddle": false, "energy_kJ_per_mol": 7.1, "changing_bonds_ang": ["Si–O 3.37"]}, {"between": ["the reactants' complex", "an adduct"], "is_a_saddle": false, "energy_kJ_per_mol": 18.5, "changing_bonds_ang": ["Si–O 4.17"]}]}, "starts_in_the_search": 7459, "series": ["SiF₃ bound to a larger piece of Si or SiGe, in which what changes is the group that leaves", "SiF₃–Si(SiH₃)₃ with each etchant"], "structures_ang": {"the separate cluster": ["F 0.312 1.531 -2.789", "Si 0.456 0.065 -2.152", "F 1.950 -0.392 -2.521", "F -0.487 -0.865 -3.059", "Si -0.025 -0.011 0.111", "Si -2.262 0.673 0.336", "Si 1.475 1.482 1.132", "Si 0.302 -2.230 0.813", "H -2.435 2.026 -0.248", "H -3.152 -0.288 -0.362", "H -2.603 0.707 1.780", "H 2.870 1.041 0.877", "H 1.276 2.846 0.581", "H 1.217 1.493 2.594", "H 1.708 -2.636 0.563", "H 0.015 -2.308 2.268", "H -0.617 -3.132 0.076"], "the reactants' complex": ["F 1.699 -2.836 0.895", "Si 0.553 -1.715 0.605", "F 0.232 -1.250 2.107", "F -0.639 -2.679 0.104", "Si 1.518 -0.220 -0.891", "Si 3.820 -0.676 -0.904", "Si 1.051 1.984 -0.241", "Si 0.594 -0.692 -2.997", "O -2.318 0.249 1.206", "O -1.286 -0.013 0.210", "O -3.278 -2.181 1.640", "O -1.233 1.411 3.336", "O -3.158 2.580 0.247", "H 4.071 -2.065 -1.368", "H 4.389 -0.512 0.458", "H 4.504 0.269 -1.825", "H 2.218 2.837 -0.596", "H -0.142 2.514 -0.944", "H 0.851 2.064 1.226", "H 1.165 0.238 -4.005", "H 0.900 -2.090 -3.395", "H -0.880 -0.512 -2.948", "H -1.802 -0.209 -0.590", "H -2.627 -2.750 1.204", "H -2.925 -1.251 1.491", "H -0.460 1.906 3.029", "H -1.589 0.965 2.510", "H -2.369 2.932 -0.192", "H -2.859 1.701 0.629"], "held point 1": ["F 1.973 0.514 2.482", "Si 0.881 1.513 1.861", "F -0.462 1.225 2.698", "F 1.352 2.960 2.389", "Si 0.616 1.459 -0.439", "Si 1.091 3.648 -1.150", "Si 2.114 -0.082 -1.367", "Si -1.633 0.963 -0.900", "O 0.342 -1.515 0.497", "O 1.303 -2.468 1.053", "O -3.118 -2.942 0.404", "O -0.900 -2.882 -1.310", "O -1.488 -1.707 2.333", "H 2.501 4.003 -0.841", "H 0.194 4.624 -0.477", "H 0.887 3.748 -2.619", "H 3.056 0.674 -2.243", "H 1.415 -1.069 -2.221", "H 2.950 -0.753 -0.341", "H -2.406 2.231 -0.967", "H -1.708 0.290 -2.221", "H -2.232 0.091 0.135", "H 2.156 -2.032 0.883", "H -2.423 -2.954 -0.294", "H -2.665 -2.489 1.151", "H -0.373 -2.326 -0.633", "H -0.947 -2.334 -2.107", "H -0.764 -1.582 1.627", "H -1.714 -0.809 2.614"], "intermediate 1": ["F -2.148 1.207 -2.104", "Si -0.524 0.988 -1.939", "F -0.251 2.588 -2.469", "F 0.078 0.384 -3.343", "Si 0.823 1.422 -0.042", "Si -0.372 2.696 1.518", "Si 2.648 2.726 -0.724", "Si 1.631 -0.497 1.028", "O -1.524 -1.565 -2.007", "O -0.740 -0.608 -1.213", "O -1.497 -3.399 1.562", "O -2.418 -0.901 0.940", "O -0.428 -3.788 -0.929", "H -1.508 1.915 2.081", "H -0.926 3.924 0.886", "H 0.496 3.114 2.654", "H 2.224 4.111 -1.062", "H 3.303 2.140 -1.925", "H 3.674 2.814 0.352", "H 0.563 -1.208 1.777", "H 2.221 -1.446 0.046", "H 2.701 -0.143 2.003", "H -1.799 -0.695 0.199", "H -0.797 -3.308 2.226", "H -0.755 -3.698 0.003", "H -1.837 -2.478 1.426", "H -2.247 -0.218 1.606", "H 0.531 -3.661 -0.870", "H -1.123 -2.415 -1.678"], "saddle 1": ["F -0.117 2.551 -1.667", "Si 0.273 1.532 -0.452", "F -0.672 1.876 0.837", "F 1.520 2.503 0.098", "Si -1.172 -0.317 -1.217", "Si -3.315 0.626 -1.424", "Si -1.289 -2.037 0.362", "Si -0.557 -1.187 -3.297", "O 1.232 0.180 -0.659", "O 2.865 0.200 -0.338", "O 0.832 0.044 3.329", "O 1.981 2.548 2.973", "O 2.506 -1.472 1.789", "H -4.314 -0.385 -1.870", "H -3.780 1.182 -0.124", "H -3.314 1.733 -2.419", "H -0.026 -2.824 0.382", "H -1.493 -1.471 1.724", "H -2.410 -2.979 0.090", "H -1.631 -2.028 -3.893", "H 0.666 -2.027 -3.177", "H -0.263 -0.086 -4.255", "H 2.964 1.124 -0.038", "H -0.049 0.018 2.926", "H 1.390 -0.548 2.763", "H 1.891 2.692 2.016", "H 1.558 1.668 3.116", "H 2.683 -0.880 1.013", "H 2.041 -2.236 1.416"], "the products' complex": ["F 0.930 0.269 3.580", "Si 0.037 0.473 2.218", "F -0.712 -1.040 2.533", "F 0.774 2.000 2.014", "Si 0.412 -1.340 -0.235", "Si 2.033 -1.200 -1.927", "Si 0.614 -3.402 0.883", "Si -1.735 -1.224 -1.192", "O 0.671 -0.057 0.786", "O 2.172 2.657 -0.312", "O -1.452 1.241 2.250", "O -0.077 2.486 -1.948", "O -2.099 2.569 -0.089", "H 3.407 -1.229 -1.356", "H 1.886 -2.358 -2.850", "H 1.885 0.050 -2.720", "H 1.598 -3.296 1.993", "H 1.102 -4.444 -0.064", "H -0.681 -3.875 1.438", "H -2.775 -1.074 -0.139", "H -2.004 -2.482 -1.942", "H -1.863 -0.085 -2.140", "H 1.770 2.390 0.537", "H -1.870 2.140 0.769", "H -2.193 0.637 2.409", "H -0.143 1.631 -2.399", "H 1.422 2.586 -0.945", "H -2.293 3.491 0.136", "H -0.814 2.485 -1.288"], "intermediate 2": ["F 2.017 -0.229 2.133", "Si 0.490 0.298 1.631", "F -0.319 -0.652 2.779", "F 0.540 1.608 2.719", "Si 0.276 -1.371 -0.086", "Si 1.949 -1.297 -1.721", "Si 0.441 -3.512 0.852", "Si -1.768 -1.369 -1.223", "O 1.094 1.341 0.312", "O 1.631 2.674 0.653", "O -1.376 0.946 1.208", "O -0.065 2.313 -1.939", "O -1.775 3.237 -0.031", "H 3.300 -1.183 -1.101", "H 1.969 -2.521 -2.573", "H 1.787 -0.136 -2.640", "H 1.691 -3.669 1.648", "H 0.449 -4.588 -0.182", "H -0.699 -3.803 1.767", "H -2.913 -1.570 -0.292", "H -1.849 -2.452 -2.246", "H -2.000 -0.084 -1.941", "H 1.315 2.783 1.574", "H -1.504 1.853 0.789", "H -1.972 0.898 1.972", "H -0.519 1.631 -2.456", "H 0.369 1.825 -1.195", "H -1.356 3.996 0.403", "H -1.202 3.036 -0.815"], "saddle 2": ["F -0.269 0.963 -3.054", "Si -0.365 -0.237 -1.890", "F -1.497 -1.191 -2.623", "F 0.983 -0.979 -2.580", "Si 0.041 -1.347 0.180", "Si -1.913 -1.615 1.443", "Si 1.679 -0.470 1.598", "Si 0.765 -3.519 -0.329", "O -1.449 0.784 -0.939", "O -2.314 1.739 -1.649", "O -1.252 2.373 1.277", "O 1.023 3.597 0.419", "O 1.693 1.412 -1.143", "H -2.322 -0.353 2.118", "H -1.744 -2.648 2.505", "H -3.046 -2.051 0.580", "H 3.033 -0.534 0.986", "H 1.407 0.938 1.986", "H 1.728 -1.272 2.855", "H 0.795 -4.385 0.884", "H -0.137 -4.174 -1.316", "H 2.138 -3.519 -0.906", "H -1.718 2.071 -2.348", "H -1.097 1.833 2.066", "H 0.207 3.207 0.826", "H 1.654 3.679 1.149", "H 1.816 1.769 -2.035", "H -1.302 1.726 0.534", "H 1.464 2.200 -0.594"]}, "run_times": ["search by a learned potential (OrbMol-v2) plus a model of solvation (29 atoms): 747 s on 32 vCPUs (AMD EPYC).", "convergence of saddles, with the descents to their ends, by B3LYP-D4 in C-PCM water, in PySCF, 8 runs (29 atoms): 574 to 2,013 s each on 16 vCPUs (AMD EPYC, Intel Xeon).", "relaxation of the lowest candidates by B3LYP-D4 in C-PCM water, in PySCF, 5 runs (29 atoms): 345 to 760 s each on 16 vCPUs (AMD EPYC, Intel Xeon).", "vibrations by B3LYP-D4 in C-PCM water, in PySCF, 8 runs (29 atoms): 840 to 1,128 s each on 32 vCPUs (AMD EPYC, Intel Xeon).", "def2-TZVPD single points in PySCF, in four functionals in SMD water, and in ωB97M-V also in C-PCM and a vacuum, 12 runs (29 atoms): 592 to 1,576 s each on 8 vCPUs (AMD EPYC, Intel Xeon).", "search by a learned potential (OrbMol-v2) plus a model of solvation, 4 runs (12 to 18 atoms): 53 to 329 s each on 16 vCPUs (AMD EPYC).", "relaxation of the lowest candidates by B3LYP-D4 in C-PCM water, in PySCF, 2 runs (17 to 18 atoms): 242 to 570 s each on 8 vCPUs (AMD EPYC).", "vibrations by B3LYP-D4 in C-PCM water, in PySCF, 2 runs (17 to 18 atoms): 302 to 384 s each on 16 vCPUs (AMD EPYC, Intel Xeon).", "relaxation of the lowest candidates by B3LYP-D4 in C-PCM water, in PySCF, 4 runs (3 to 12 atoms): 17 to 139 s each on 4 vCPUs (AMD EPYC).", "vibrations by B3LYP-D4 in C-PCM water, in PySCF, 4 runs (3 to 12 atoms): 7 to 170 s each on 4 vCPUs (AMD EPYC).", "search by a learned potential (OrbMol-v2) plus a model of solvation, with no result as it stopped with an error: 42 s on 16 vCPUs (Intel Xeon).", "def2-TZVPD single points in PySCF, in four functionals in SMD water, and in ωB97M-V also in C-PCM and a vacuum, 6 runs (3 to 18 atoms): 18 to 342 s each on 4 vCPUs (AMD EPYC, Intel Xeon).", "search by a learned potential (OrbMol-v2) plus a model of solvation, 2 runs (3 to 4 atoms): 10 to 60 s each on 4 vCPUs (AMD EPYC)."]}